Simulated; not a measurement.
{"formula": "GaAs", "space_group": "F-43m", "property": "a dopant's or impurity's charge states, levels and formation energy", "of": {"defect": "Ni on Ga's site"}, "series": ["Guests on Ga's site in GaAs (F-43m)", "Ni on Ga's site in different crystals"], "results": {"r²SCAN": {"method": {"name": "r²SCAN supercell at one k-point, searched from several starting structures in PBEsol, corrected for its size, and set against HSE06's band edges, with the energies of the states that are stable or nearly so from a larger supercell of 128 atoms at four k-points", "program": "VASP 6.6.1 for the supercells and the alignment of the band edges, and our DFT code for the host's permittivities, gap in HSE06 and competing phases, with our own scripts for the search, the relaxations and the size correction", "known_error": "As it's run here, against 45 measured levels of 3d metals on a site (19 in Si or Ge), this method was 0.21 eV off on average, or 17% of the gap (101% at worst), and mostly too high, where guessing mid-gap is 24% off. Any that it didn't find in the gap (8) count as at its edge. That missed our pass mark, since it often mistook the change from one guest to another. As it's run here, 30 levels of 3d metals were 0.19 eV from measured ones on average, or 22% of their mean depth, and mostly too high. Any that it didn't find in the gap (1) count as at its edge. The tests of the method as it's run here weren't blind: the calculation, and our rules for which values count, were refined after results on those cases had been seen, though nothing was fitted to them. With earlier builds and no larger supercell, a blind test passed our mark on 28 levels of Ti to Cu, nearly all in tetrahedral semiconductors, whose depths were 0.18 eV from measured ones on average (21% of the mean depth), though both in gaps of over 3.5 eV were 0.8 eV too high. Formation energies were checked only for 8 interstitial 3d metals in Si, and were 0.43 eV (16%) from measured ones on average, and mostly too low.", "formation_energies": "They are VASP's, all lowered by 0.01 eV, which is our DFT code's difference from it on single points at a charge of −1, each with its own elements. That is because VASP's PAW files here are lighter."}, "values": {"host_band_gap_in_HSE06_eV": 1.36, "stable_charges": [0, -1, -2], "transition_levels": [{"charges": "0/-1", "above_valence_band_eV": 0.45, "below_conduction_band_eV": 0.91}, {"charges": "-1/-2", "above_valence_band_eV": 1.21, "below_conduction_band_eV": 0.15}], "formation_energy_with_fermi_level_at_valence_band_top_eV": {"0": 1.42, "-1": 1.87, "-2": 3.08, "-3": 4.97}, "formation_energy_with_fermi_level_in_mid_gap_eV": 1.19, "growth_for_these_energies": {"favours_the_defect": "most", "chemical_potentials_from_elements_at_0_K_eV": {"Ni": -0.36, "Ga": -0.67}, "in_equilibrium_with": ["solid NiAs₂ from the Materials Project", "solid Ni₁₁As₈ from the Materials Project"]}, "unpaired_electrons": {"0": null, "-1": 2, "-2": 1}}, "bader_charges": {"method": "Bader's partition of r²SCAN's density in our DFT code, on VASP's structures and spins, in units of e. They are usually much smaller than formal charges.", "by_the_cell's_charge": {"0": {"guest": 0.38, "atom_that_it_replaces": 0.77, "nearest_neighbours": [{"element": "As", "count": 4, "mean_charge": -0.66, "in_the_perfect_crystal": -0.77}]}, "−1": {"guest": 0.34, "atom_that_it_replaces": 0.77, "nearest_neighbours": [{"element": "As", "count": 4, "mean_charge": -0.69, "in_the_perfect_crystal": -0.77}]}, "−2": {"guest": 0.16, "atom_that_it_replaces": 0.77, "nearest_neighbours": [{"element": "As", "count": 4, "mean_charge": -0.67, "in_the_perfect_crystal": -0.77}]}}}, "second_code": {"method": "Our DFT code repeated the stable states in r²SCAN as single points on VASP's structures and spins, with its own PAW files and its own energies of the elements. It then searched each for a lower electronic state, with the spin free and the atoms held. The structures, the band edges, any change in a larger supercell and any hydrogen-like estimate are taken from the first calculation, so those aren't checked.", "levels_above_valence_band": {"(0/−1)": {"VASP_eV": 0.45, "dft_eV": 0.44, "difference_as_percent_of_the_gap": -0.5}, "(−1/−2)": {"VASP_eV": 1.21, "dft_eV": 1.23, "difference_as_percent_of_the_gap": 1.7}}, "formation_energy_from_the_elements_in_mid_gap": {"VASP_eV": 1.51, "dft_eV": 1.5, "difference_as_percent": -0.6}, "search_by_charge": {"0": "It found no state more than 0.05 eV lower.", "−1": "It found no state more than 0.05 eV lower.", "−2": "It found no state more than 0.05 eV lower."}}}, "HSE06": {"method": {"name": "HSE06 supercell at one k-point, with the atoms relaxed from where r²SCAN left them after a search in PBEsol, and corrected for its size, with r²SCAN's changes of energy in a larger supercell of 128 atoms at four k-points", "program": "Our DFT code, after the semilocal runs in VASP 6.6.1, with our own scripts for the search, the relaxations and the size correction", "known_error": "As it's run here, against 45 measured levels of 3d metals on a site (19 in Si or Ge), this method was 0.18 eV off on average, or 16% of the gap (101% at worst), where guessing mid-gap is 24% off. Any that it didn't find in the gap (7) count as at its edge. That missed our pass mark, since it often mistook the change from one guest to another. As it's run here, 30 levels of 3d metals were 0.18 eV from measured ones on average, or 21% of their mean depth. Any that it didn't find in the gap (5) count as at its edge. The tests of the method as it's run here weren't blind: the calculation, and our rules for which values count, were refined after results on those cases had been seen, though nothing was fitted to them."}, "values": {"host_band_gap_eV": 1.36, "stable_charges": [0, -1, -2], "transition_levels": [{"charges": "0/-1", "above_valence_band_eV": 0.36, "below_conduction_band_eV": 1.0, "doubt": "Its hole may be widely spread, which in so small a cell makes it too deep"}, {"charges": "-1/-2", "above_valence_band_eV": 1.26, "below_conduction_band_eV": 0.09}]}}, "DD-RSH-CAM": {"method": {"name": "DD-RSH-CAM supercell at one k-point, with the atoms relaxed from where r²SCAN left them after a search in PBEsol, and corrected for its size, with r²SCAN's changes of energy in a larger supercell of 128 atoms at four k-points", "program": "Our DFT code, after the semilocal runs in VASP 6.6.1, with our own scripts for the search, the relaxations and the size correction", "known_error": "As it's run here, against 42 measured levels of 3d metals on a site (19 in Si or Ge), this method was 0.23 eV off on average, or 19% of the gap (89% at worst), where guessing mid-gap is 24% off. Any that it didn't find in the gap (7) count as at its edge. That missed our pass mark, since it often mistook the change from one guest to another. It gave no value for 3 more. As it's run here, 27 levels of 3d metals were 0.44 eV from measured ones on average, or 51% of their mean depth. We count that as a miss. Any that it didn't find in the gap (7) count as at its edge. It gave no value for 3 more, which may be the harder ones. The tests of the method as it's run here weren't blind: the calculation, and our rules for which values count, were refined after results on those cases had been seen, though nothing was fitted to them."}, "values": {"host_band_gap_eV": 1.57, "stable_charges": [0, -1], "transition_levels": [{"charges": "0/-1", "above_valence_band_eV": 0.32, "below_conduction_band_eV": 1.25, "doubt": "Its hole may be widely spread, which in so small a cell makes it too deep"}]}}}, "formation_energy_from_the_elements_in_mid_gap": {"about": "The guest comes from its element at 0 K, and any atom that it replaces returns to its own, so no compound limits their chemical potentials. The Fermi level is in the middle of HSE06's gap, and each method has its own lowest charge there. The elements have r²SCAN's structures and magnetic orders in each method, but for weak moments and moves worth under 0.05 eV, and any change that r²SCAN found in a larger supercell is added in each. Unless it's noted otherwise, the r²SCAN and rev-vdW-DF2 values are VASP's, shifted by our DFT code's difference from it on single points in r²SCAN. The HSE06 value comes from the same code and supercells as its levels, with no dispersion forces. The rev-vdW-DF2 value comes from single points in VASP on r²SCAN's structures and spins, at each charge within 0.5 eV of the lowest in r²SCAN. HSE06's and rev-vdW-DF2's formation energies haven't been checked against measurements. HSE06's value rests on elemental Ni, and a hybrid is poorly suited to a magnetic metal.", "r²SCAN": {"program": "VASP, shifted towards our DFT code", "charge": -1, "energy_eV": 1.5}, "HSE06": {"program": "our DFT code", "charge": -1, "energy_eV": 1.15, "by_charge_with_fermi_level_at_valence_band_top_eV": {"0": 1.47, "−1": 1.83, "−2": 3.09}}, "rev-vdW-DF2": {"program": "VASP, shifted towards our DFT code", "charge": -1, "energy_eV": 1.44}, "agreement": {"on_the_sign": "they agree", "spread_eV": 0.35, "spread_as_percent_of_the_mean_size": 26}}, "explaining_quantities": {"about": "These are for the first supercell, and the charges that came out stable, except those whose energy is only an estimate. Each functional relaxes from the last one's structure, and stops once it's predicted to gain under 8 meV more (16 in r²SCAN, after its first step), so distances may be a few hundredths of an Å off its own minimum, or still the last one's. One k-point can split bonds that should be equal, by as much as 6% for a soft centre in a narrow gap, and so a splitting of that size doesn't show a real distortion. A guest's move off its site may be false too. Orbitals are Kohn–Sham ones at the supercell's one k-point, which misses the band edges, and count from that functional's own valence-band top with no correction for the cell's charge, so they aren't transition levels. The nearest atoms needn't all be bonded.", "host_band_edges_on_r²SCAN's_structure_with_the_mean_potentials_aligned": {"r²SCAN": {"valence_band_top_eV": 0.0, "conduction_band_bottom_eV": 0.93}, "HSE06": {"valence_band_top_eV": -0.17, "conduction_band_bottom_eV": 1.19}}, "host_static_permittivity_in_r²SCAN_principal_values": [13.6, 13.6, 13.6], "r²SCAN": {"moments_and_shares": "within VASP's atomic spheres", "nearest_atoms_of_the_replaced_atom_Å": {"As": [2.45, 2.45, 2.45, 2.45]}, "by_charge": {"0": {"is_settled": false, "nearest_atoms_Å": {"As": [2.36, 2.36, 2.36, 2.36]}, "guest_off_its_site_Å": 0.08, "largest_move_of_a_host_atom_Å": 0.15, "the_cell's_moment_μB": 3, "moment_on_the_guest_μB": 1.27, "highest_filled_orbital": {"eV": 0.06, "percent_on_the_guest": 10}, "lowest_empty_orbital": {"eV": 0.24, "percent_on_the_guest": 65}}, "-1": {"nearest_atoms_Å": {"As": [2.33, 2.33, 2.36, 2.36]}, "guest_off_its_site_Å": 0.08, "largest_move_of_a_host_atom_Å": 0.14, "the_cell's_moment_μB": 2, "moment_on_the_guest_μB": 1.12, "highest_filled_orbital": {"eV": 0.16, "percent_on_the_guest": 14}, "lowest_empty_orbital": {"eV": 0.78, "percent_on_the_guest": 67}}, "-2": {"nearest_atoms_Å": {"As": [2.29, 2.29, 2.31, 2.31]}, "guest_off_its_site_Å": 0.02, "largest_move_of_a_host_atom_Å": 0.16, "the_cell's_moment_μB": 1, "moment_on_the_guest_μB": 0.67, "highest_filled_orbital": {"eV": 0.72, "percent_on_the_guest": 69}, "lowest_empty_orbital": {"eV": 1.36, "percent_on_the_guest": 68}}}}, "HSE06": {"moments_and_shares": "Hirshfeld's and Voronoi's, in our DFT code", "nearest_atoms_of_the_replaced_atom_Å": {"As": [2.45, 2.45, 2.45, 2.45]}, "by_charge": {"0": {"nearest_atoms_Å": {"As": [2.35, 2.35, 2.39, 2.39]}, "guest_off_its_site_Å": 0.1, "largest_move_of_a_host_atom_Å": 0.12, "the_cell's_moment_μB": 1, "moment_on_the_guest_μB": 1.34, "highest_filled_orbital": {"eV": -0.28, "percent_on_the_guest": 5}, "lowest_empty_orbital": {"eV": 0.29, "percent_on_the_guest": 5}}, "-1": {"nearest_atoms_Å": {"As": [2.37, 2.37, 2.4, 2.4]}, "guest_off_its_site_Å": 0.1, "largest_move_of_a_host_atom_Å": 0.12, "the_cell's_moment_μB": 2, "moment_on_the_guest_μB": 1.44, "highest_filled_orbital": {"eV": -0.02, "percent_on_the_guest": 4}, "lowest_empty_orbital": {"eV": 1.7, "percent_on_the_guest": 59}}, "-2": {"nearest_atoms_Å": {"As": [2.33, 2.33, 2.35, 2.35]}, "guest_off_its_site_Å": 0.03, "largest_move_of_a_host_atom_Å": 0.13, "the_cell's_moment_μB": 1, "moment_on_the_guest_μB": 0.89, "highest_filled_orbital": {"eV": 0.29, "percent_on_the_guest": 41}, "lowest_empty_orbital": {"eV": 2.37, "percent_on_the_guest": 0}}}}, "DD-RSH-CAM": {"moments_and_shares": "Hirshfeld's and Voronoi's, in our DFT code", "nearest_atoms_of_the_replaced_atom_Å": {"As": [2.45, 2.45, 2.45, 2.45]}, "by_charge": {"0": {"nearest_atoms_Å": {"As": [2.45, 2.45, 2.46, 2.46]}, "guest_off_its_site_Å": 0.13, "largest_move_of_a_host_atom_Å": 0.09, "the_cell's_moment_μB": 3, "moment_on_the_guest_μB": 1.9, "highest_filled_orbital": {"eV": -0.07, "percent_on_the_guest": 2}, "lowest_empty_orbital": {"eV": 0.38, "percent_on_the_guest": 4}}, "-1": {"nearest_atoms_Å": {"As": [2.43, 2.43, 2.45, 2.45]}, "guest_off_its_site_Å": 0.09, "largest_move_of_a_host_atom_Å": 0.05, "the_cell's_moment_μB": 2, "moment_on_the_guest_μB": 1.84, "highest_filled_orbital": {"eV": -0.03, "percent_on_the_guest": 3}, "lowest_empty_orbital": {"eV": 2.42, "percent_on_the_guest": 0}}}}}, "structure": {"host": {"relaxed_in": "r²SCAN", "relaxed_by": "our DFT code", "cell": {"a": 5.668}, "sites": [["Ga", "4a", 0, 0, 0], ["As", "4c", 0.25, 0.25, 0.25]], "starting_structure": "a measured one from the Crystallography Open Database"}, "defect_in_r²SCAN": {"supercell_vectors_Å": [[-8.502, 0.0, 8.502], [0.0, 8.502, 8.502], [-8.502, 8.502, 0.0]], "the_16_nearest_atoms_from_the_guest_by_charge_Å": {"0, not settled": [["As", -1.33, 1.41, -1.33], ["As", 1.33, 1.42, 1.33], ["As", 1.39, -1.3, -1.4], ["As", -1.4, -1.3, 1.39], ["Ga", 2.82, -2.74, -0.01], ["Ga", -0.02, -2.74, 2.83], ["Ga", 0.0, -2.74, -2.84], ["Ga", -2.84, -2.74, 0.0], ["Ga", 2.8, 0.1, 2.81], ["Ga", -2.82, 0.1, -2.82], ["Ga", 2.83, 0.09, -2.85], ["Ga", -2.85, 0.09, 2.83], ["Ga", -0.01, 2.89, 2.81], ["Ga", 2.81, 2.89, -0.01], ["Ga", -0.01, 2.89, -2.82], ["Ga", -2.82, 2.89, 0.0]], "-1": [["As", -1.39, 1.25, -1.39], ["As", 1.4, 1.23, 1.4], ["As", -1.32, -1.41, 1.35], ["As", 1.35, -1.41, -1.33], ["Ga", -2.82, 2.72, -0.03], ["Ga", 0.04, 2.71, 2.82], ["Ga", 2.82, 2.71, 0.03], ["Ga", -0.03, 2.72, -2.82], ["Ga", -2.8, -0.09, 2.81], ["Ga", 2.81, -0.09, -2.8], ["Ga", -2.83, -0.06, -2.84], ["Ga", -2.8, -2.87, 0.03], ["Ga", 0.03, -2.87, -2.8], ["Ga", 2.85, -0.06, 2.85], ["Ga", 2.82, -2.88, -0.02], ["Ga", -0.02, -2.88, 2.82]], "-2": [["As", 1.32, 1.32, 1.33], ["As", -1.33, 1.31, -1.33], ["As", 1.3, -1.37, -1.32], ["As", -1.32, -1.37, 1.31], ["Ga", 2.77, -0.05, -2.79], ["Ga", -2.79, -0.05, 2.78], ["Ga", 2.79, 0.04, 2.79], ["Ga", 2.79, 2.79, 0.05], ["Ga", -2.8, 2.79, -0.06], ["Ga", -0.06, 2.79, -2.8], ["Ga", 0.05, 2.79, 2.8], ["Ga", -2.8, 0.04, -2.8], ["Ga", 2.79, -2.83, -0.05], ["Ga", -0.06, -2.83, 2.8], ["Ga", -2.81, -2.83, 0.04], ["Ga", 0.04, -2.83, -2.81]]}}}, "notes": {"on all the methods": ["Charges from +1 to −3 were calculated, in a supercell of 54 atoms whose images lie 12.0 Å apart. There, at one mean-value k-point, away from Γ, VASP relaxed 38 defect structures with PBEsol, and then, with r²SCAN, the best at each charge that the defect held. A relaxation stops, often at its first step in the second functional, once it is predicted to gain under 4 meV more in the first or 8 meV in the second (16 after its first step), and that gain is counted. One that runs out of steps may have up to 50 meV left. The size correction (after Kumagai and Oba) uses a static permittivity of 13.6. Of the structures in PBEsol, 16 began from random distortions, at charges of +1, 0, −1 and −2. Where PBEsol left other forms near the best there, the lowest few were relaxed in r²SCAN too. That stage found no clearly lower state that is counted.", "Only the nearest neighbours are listed, so longer bonds may be left out.", "Every value leaves out spin–orbit coupling, which in r²SCAN narrows the host's gap by 0.11 eV (11%).", "The host was relaxed with its symmetry kept. On a coarser k-mesh that both codes took, VASP's gap with the supercell's PAW files differs from our DFT code's in HSE06 by −0.016 eV (−1.2%), and in DD-RSH-CAM by −0.075 eV (−4.7%). The conduction-band bottom is set by our DFT code's gap, so depths below it from VASP's cells would change by as much against VASP's own.", "DD-RSH-CAM's share of exact exchange comes from the electronic permittivity in r²SCAN, and wasn't made self-consistent. Fitted to the screening in the random-phase approximation on r²SCAN's bands, its inverse range is 1.20 Å⁻¹.", "The search can still miss a lower structure. In 91 settled defects of a random sample, twelve further random starting structures at each charge that they held lowered the least energy at some Fermi level by over 0.1 eV in 11, in r²SCAN's first supercell. The median of those falls was 0.4 eV (17% of the gap), and the largest 1.9 eV. Counting unstable charges too, 27 of 424 states fell by over 0.1 eV. This record's values include no such further random structures.", "To scale any error here, 0.1 eV is 7.4% of this crystal's gap in HSE06. The tests and other runs of ours that the methods' notes cite mostly used earlier builds of the programs."], "on r²SCAN": ["Aligned by the mean electrostatic potential, HSE06's valence-band top lies 0.17 eV below r²SCAN's, and its conduction-band bottom 0.25 eV above r²SCAN's, whose gap is 0.93 eV with the supercell's settings. Unless it is said below, a deep level stays put while those edges move, so its depth changes by that edge's shift.", "With r²SCAN, VASP also relaxed the states that are stable or nearly so in a larger supercell, of 128 atoms whose images lie 16.0 Å apart, and corrected them likewise. That changed their energies by +0.12 eV at +1, 0.00 eV at 0, +0.15 eV at −1 and +0.13 eV at −2. In that cell they and the perfect crystal were last relaxed with four k-points in place of one, which by itself changed their energies by up to 0.10 eV, except that a state with a trapped or a widely spread carrier kept one, and takes that change from a state without it. The results include those changes, while the structures and the relaxation that follows a capture are the first cell's. Any other charge takes the change of the nearest one that was repeated. Counting from the valence-band top, the first cell alone gave (0/−1) at 0.30 eV; (−1/−2) at 1.23 eV. A still larger cell might move (0/−1) and the formation energy by up to as much again, either way.", "No positive state was found to be stable in the gap (though the crossing (+1/0) lies only 0.37 eV inside the valence band).", "At a charge of −1, with two unpaired electrons and 70% of the atoms' spin on one Ni, it has 4 As at 2.33 to 2.36 Å, where Ga had 4 As at 2.45 Å. At a charge of −2, with one unpaired electron and 75% of the atoms' spin on one Ni, it has 4 As at 2.30 Å, where Ga had 4 As at 2.45 Å. At a charge of 0, with three unpaired electrons and 57% of the atoms' spin on one Ni, it has 4 As at 2.36 Å, where Ga had 4 As at 2.45 Å.", "At a charge of 0 the defect can capture an electron from the conduction-band bottom, which frees 0.91 eV. The atoms then move, by 2.5 amu^½ Å in mass-weighted distance, and give 0.19 eV to phonons, so the emission peaks at 0.72 eV. Of that relaxation, 0.02 eV is the correction for the cell's size, mostly for the ions' polarisation beyond it. The motion and its forces are only those within the cell. By the forces that set off that motion, the phonons' mean energy is 21 meV, and so the Huang–Rhys factor is 8.8. That makes the band 0.15 eV wide at half its height in the cold, and 0.24 eV at 300 K. The two states' parabolas cross 0.70 eV up, which is the classical barrier to capture without light. Any error in HSE06's gap passes into these energies. Stiff modes rule the phonons' mean energy, so the Huang–Rhys factor is a lower bound. This isn't the light of a transition within Ni's own d or f shells, which wasn't calculated. In our tests of an earlier version of this method in GaN, emission peaks were 0.15 to 0.9 eV too low, or 4 to 26% of its gap. This capture's relaxation rests on one k-point in the first supercell, and has no usable check on more. ", "Where Ni has a partly filled d or f shell, its levels are less sure, since r²SCAN misplaces such a shell. The spin isn't settled, since in the first supercell, with one unpaired electron the charge of 0 lies only about 0.03 eV higher than with three. That near the conduction-band bottom, and at so high a charge, (−1/−2) may not lie in the gap at all, given the error of the correction for the cell's size.", "These numbers aren't settled, and are only for information. With the Fermi level at the valence-band top, the formation energy came out at 1.80 eV at a charge of +1.", "At a charge of −3, where it isn't stable, the last carriers may be the band's own, which only so small a cell holds near the defect. The level (−1/−2) lies inside r²SCAN's own conduction band, and would leave the gap if it moved with that edge to HSE06's.", "The chemical potentials rest on energies at 0 K in r²SCAN, by our DFT code, of the elements, the host and any competing phases, each relaxed within its symmetry and searched for lower magnetic states in small cells. Those phases were picked from lists of known and predicted crystals by earlier calculations and learned potentials' estimates, so one may have been missed. Unmeasured cells that seem to be only the host with a little of the guest weren't counted."], "on HSE06": ["Our DFT code then relaxed the perfect cell and eight of the defect's structures in HSE06, on the same lattice. The perfect cell's atoms hardly moved. The valence-band top is the perfect cell's highest level, moved by HSE06's step from its k-point to the true top, and the gap of 1.4 eV is HSE06's by our DFT code.", "A carrier is widely spread in the hybrid. In so small a cell such a hole's exchange with itself and the size correction tend to make its level too deep, and it may really be shallow.", "At each structure's end our DFT code searched for a lower electronic state, with the net spin free. The atoms were held in that search, so it can miss a state that is lower only once they have moved. At a charge of +1 it found a state 0.10 eV lower, with a net moment of 0.0 μB, which isn't counted, since a carrier is in a band or a wide orbital there, which gains too much by exchange with itself in so small a cell.", "With r²SCAN, VASP also relaxed the states that are stable or nearly so in a larger supercell, of 128 atoms whose images lie 16.0 Å apart, and corrected them likewise. That changed their energies by +0.12 eV at +1, 0.00 eV at 0, +0.15 eV at −1 and +0.13 eV at −2. In that cell they and the perfect crystal were last relaxed with four k-points in place of one, which by itself changed their energies by up to 0.10 eV, except that a state with a trapped or a widely spread carrier kept one, and takes that change from a state without it. HSE06 wasn't run in that cell, and its energies at those charges are given the same changes. A still larger cell might move a level by up to as much again, either way. Any other charge takes the change of the nearest one that was repeated.", "As the Fermi level rises through the gap, the defect's charge goes from 0 to −1, then −2. (0/−1) lies 0.36 eV above the valence-band top and 1.00 eV below the conduction-band bottom. (−1/−2) lies 1.26 eV above the valence-band top and 0.09 eV below the conduction-band bottom. No positive state was found to be stable in the gap.", "Counting from the valence-band top, the study from r²SCAN's energies, in the same gap, has (0/−1) at 0.45 eV; (−1/−2) at 1.21 eV.", "At a charge of −1, with two unpaired electrons and 72% of the atoms' spin on one Ni, it has 4 As at 2.37 to 2.40 Å, where Ga had 4 As at 2.45 Å. At a charge of 0, with one unpaired electron and 72% of the atoms' spin on one Ni, it has 4 As at 2.35 to 2.39 Å, where Ga had 4 As at 2.45 Å. At a charge of −2, with one unpaired electron and 87% of the atoms' spin on one Ni, it has 4 As at 2.34 Å, where Ga had 4 As at 2.45 Å.", "The defect's own relaxation in HSE06 gained 0.02 eV at +1, 0.07 eV at 0, 0.05 eV at −1, 0.06 eV at −2 and 0.00 eV at −3. At a charge of 0 a carrier has a wide orbital, which in so small a cell gains up to 0.11 eV too much by exchange with itself, so it may be bound that much less.", "The following capture's numbers are only for information, and aren't settled, since a carrier has a wide orbital, which so small a cell confines. At a charge of 0 the defect can capture an electron from the conduction-band bottom, which frees 1.00 eV. The atoms then move, by 0.9 amu^½ Å in mass-weighted distance, and give 0.08 eV to phonons, so the emission peaks at 0.92 eV. Of that relaxation, 0.02 eV is the correction for the cell's size, mostly for the ions' polarisation beyond it. The motion and its forces are only those within the cell. They relax too little within the cell for the phonons' energy to be told from noise, but by a classical estimate the band is 0.15 eV wide at half its height at 300 K. As it came, that energy is 28 meV, for a Huang–Rhys factor of 2.8, which is only for information. The two states' parabolas cross 2.7 eV up, which is the classical barrier to capture without light. Any error in HSE06's gap passes into these energies.", "Where Ni has a partly filled d or f shell, its levels are less sure, since its starting structures and spins come from semilocal functionals, and a hybrid too can misplace such a shell. That near the conduction-band bottom, and at so high a charge, (−1/−2) may not lie in the gap at all, given the error of the correction for the cell's size."], "on DD-RSH-CAM": ["Our DFT code then relaxed the perfect cell and eight of the defect's structures in DD-RSH-CAM, on the same lattice. The perfect cell's atoms hardly moved. The valence-band top is the perfect cell's highest level, moved by DD-RSH-CAM's step from its k-point to the true top, and the gap of 1.6 eV is DD-RSH-CAM's by our DFT code. DD-RSH-CAM's share of exact exchange falls from 100% at short range to 9% at long range, which is the inverse of the crystal's electronic permittivity, and is half way between at 0.4 Å.", "A carrier is widely spread in the hybrid. In so small a cell such a hole's exchange with itself and the size correction tend to make its level too deep, and it may really be shallow.", "At each structure's end our DFT code searched for a lower electronic state, with the net spin free. The atoms were held in that search, so it can miss a state that is lower only once they have moved. At a charge of +1 it found a state 1.87 eV lower, with a net moment of 2.0 μB, which isn't counted, since a carrier is in a band or a wide orbital there, which gains too much by exchange with itself in so small a cell. At a charge of −3 it found a state 0.63 eV lower, with a net moment of 2.0 μB, which isn't counted, since a carrier is in a band or a wide orbital there, which gains too much by exchange with itself in so small a cell.", "With r²SCAN, VASP also relaxed the states that are stable or nearly so in a larger supercell, of 128 atoms whose images lie 16.0 Å apart, and corrected them likewise. That changed their energies by +0.12 eV at +1, 0.00 eV at 0, +0.15 eV at −1 and +0.13 eV at −2. In that cell they and the perfect crystal were last relaxed with four k-points in place of one, which by itself changed their energies by up to 0.10 eV, except that a state with a trapped or a widely spread carrier kept one, and takes that change from a state without it. DD-RSH-CAM wasn't run in that cell, and its energies at those charges are given the same changes. A still larger cell might move a level by up to as much again, either way. Any other charge takes the change of the nearest one that was repeated.", "As the Fermi level rises through the gap, the defect's charge goes from 0 to −1. (0/−1) lies 0.32 eV above the valence-band top and 1.25 eV below the conduction-band bottom. No positive state was found to be stable in the gap.", "Counting from the valence-band top, the study from r²SCAN's energies, in HSE06's gap of 1.4 eV, has (0/−1) at 0.45 eV; (−1/−2) at 1.21 eV. That puts (0/−1) 0.91 eV and (−1/−2) 0.15 eV below HSE06's conduction-band bottom.", "At a charge of −1, with two unpaired electrons and 92% of the atoms' spin on one Ni, it has 4 As at 2.44 Å, where Ga had 4 As at 2.45 Å. At a charge of 0, with three unpaired electrons and 63% of the atoms' spin on one Ni, it has 4 As at 2.45 Å, where Ga had 4 As at 2.45 Å.", "The defect's own relaxation in DD-RSH-CAM gained 0.22 eV at +1, 0.23 eV at 0, 0.24 eV at −1, 0.13 eV at −2 and 0.01 eV at −3. At a charge of 0 a carrier has a wide orbital, which in so small a cell gains up to 0.15 eV too much by exchange with itself, so it may be bound that much less.", "The following capture's numbers are only for information, and aren't settled, since a carrier has a wide orbital, which so small a cell confines. At a charge of 0 the defect can capture an electron from the conduction-band bottom, which frees 1.25 eV. The atoms then move, by 3.3 amu^½ Å in mass-weighted distance, and give 0.13 eV to phonons, so the emission peaks at 1.12 eV. By the forces that set off that motion, the phonons' mean energy is 17 meV, and so the Huang–Rhys factor is 7.8. That makes the band 0.11 eV wide at half its height in the cold, and 0.20 eV at 300 K. The two states' parabolas cross 2.3 eV up, which is the classical barrier to capture without light. Any error in DD-RSH-CAM's gap passes into these energies.", "Where Ni has a partly filled d or f shell, its levels are less sure, since its starting structures and spins come from semilocal functionals, and a hybrid too can misplace such a shell.", "These further numbers aren't settled. Another state at a charge of 0 isn't counted, since some of the charge is in a band. If it is counted, then by DD-RSH-CAM's own states, at +1, 0, −1, −2 and −3, (0/−1) lies 0.39 eV above the valence-band top. The energy of so spread a hole depends on the cell. At its one k-point, the perfect crystal's highest filled level lies 0.17 eV below the valence-band top, and the hole gains up to 0.15 eV by exchange with itself."]}, "run_times": ["HSE06 single point, with a search for lower states, in our DFT code, 2 runs (54 atoms): 16 to 19 s each on one H200.", "HSE06 relaxation, with a search for lower states, in our DFT code, 4 runs (54 atoms): 11 to 33 s each on one H100.", "HSE06 band edges of the host in our DFT code (2 atoms): 6 s on 16 vCPUs (AMD EPYC).", "HSE06 relaxation, with a search for lower states, in our DFT code, 5 runs (54 atoms): 19 to 60 s each on one H200.", "DD-RSH-CAM single point, with a search for lower states, in our DFT code (54 atoms): 31 s on one H100.", "DD-RSH-CAM relaxation, with a search for lower states, in our DFT code, 9 runs (54 atoms): 18 to 178 s each on one H200.", "DD-RSH-CAM band edges of the host in our DFT code (2 atoms): 7 s on 16 vCPUs (AMD EPYC).", "DD-RSH-CAM single point, with a search for lower states, in our DFT code (54 atoms): 63 s on one H200.", "DD-RSH-CAM relaxation, with a search for lower states, in our DFT code (54 atoms): 2,878 s on 8 vCPUs (AMD EPYC).", "HSE06 single point of a reference in our DFT code, 2 runs (1 to 4 atoms): 24 to 94 s each on 8 vCPUs (AMD EPYC).", "r²SCAN single point, with a search for lower states, in our DFT code, 4 runs (54 atoms): 48 to 150 s each on 8 vCPUs (AMD EPYC).", "r²SCAN single point of a reference in our DFT code, 2 runs (1 to 4 atoms): 4 to 5 s each on 8 vCPUs (AMD EPYC)."]}